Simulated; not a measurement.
{"series": "A free film of monoclinic (P2₁/c) ZrO2 with (-111) faces, 6 layers of cations thick, at its crystal's own lattice, with both faces ended alike, doped with 1 × (1 La for Zr and 1 interstitial H) in the cell", "what_changes": "the ending", "about": "These values are gathered from the members' own records, and the series may have further members that aren't given here. A pair of members is compared in the methods that have both. The methods disagree on it if two put it in opposite orders, each by more than any stated margin, and it's otherwise too close to tell if one is within that margin. Signs are counted likewise. A percentage is null where the mean size is within the margin. Agreement between methods doesn't show that they're right.", "quantities": [{"quantity": "the segregation energy from the middle to the top layer, in eV for each atom of the first-named dopant", "methods_and_checks": ["Single points, in VASP unless another code is named, on r²SCAN+rVV10 structures that the learned potential PET-MAD searched, at 0 K with static nuclei. One-shot HSE06 is HSE06's energy and levels on r²SCAN+rVV10's orbitals, without self-consistency. Each member is in the lowest form that was found to keep its phase and its dopants' depth, and their sites in those needn't be alike. r²SCAN+rVV10's segregation energies, against 4 estimated from annealed surfaces (Y in ZrO2 and Al2O3, Ca in MgO and Mg in Al2O3): 143% off on average (our mark is 50%), and 3 are too large in size; 4 of 4 have the right sign. This missed our marks. Their trends across dopants, and the solution energies, are unchecked. A search with twice the effort, from another seed, found a lower form, by over 0.05 eV a cell, in 3 of 35 of the dopants' depths that keep their phase. The largest gain was 1.05 eV a cell, or 70% of their mean solution energy."], "members": [{"member": "bare", "r²SCAN+rVV10": -2.509, "r²SCAN": -2.532, "PBEsol": -2.339, "LDA": -2.389, "one-shot HSE06": -2.663}, {"member": "2 × (H2O taken up) on each face", "r²SCAN+rVV10": -1.453, "r²SCAN": -1.511, "PBEsol": -1.43, "LDA": -1.393, "one-shot HSE06": -1.647}], "agreement": {"margin": 0.03, "all methods": {"on_each_member's_sign": {"agree": 2, "disagree": 0}, "on_each_pair's_order": {"agree": 1, "disagree": 0}}, "r²SCAN against r²SCAN+rVV10": {"on_each_member's_sign": {"agree": 2, "disagree": 0}, "on_each_pair's_order": {"agree": 1, "disagree": 0}, "mean_difference": -0.0405, "mean_absolute_difference_as_percent_of_the_mean_size": 2.0, "mean_absolute_difference_in_changes_between_members_as_percent_of_their_mean_size": 3.3}, "PBEsol against r²SCAN+rVV10": {"on_each_member's_sign": {"agree": 2, "disagree": 0}, "on_each_pair's_order": {"agree": 1, "disagree": 0}, "mean_difference": 0.0965, "mean_absolute_difference_as_percent_of_the_mean_size": 4.9, "mean_absolute_difference_in_changes_between_members_as_percent_of_their_mean_size": 13.9}, "LDA against r²SCAN+rVV10": {"on_each_member's_sign": {"agree": 2, "disagree": 0}, "on_each_pair's_order": {"agree": 1, "disagree": 0}, "mean_difference": 0.09, "mean_absolute_difference_as_percent_of_the_mean_size": 4.5, "mean_absolute_difference_in_changes_between_members_as_percent_of_their_mean_size": 5.7}, "one-shot HSE06 against r²SCAN+rVV10": {"on_each_member's_sign": {"agree": 2, "disagree": 0}, "on_each_pair's_order": {"agree": 1, "disagree": 0}, "mean_difference": -0.174, "mean_absolute_difference_as_percent_of_the_mean_size": 8.8, "mean_absolute_difference_in_changes_between_members_as_percent_of_their_mean_size": 3.8}}}, {"quantity": "the segregation energy from the middle to the second layer, in eV for each atom of the first-named dopant", "methods_and_checks": ["Single points, in VASP unless another code is named, on r²SCAN+rVV10 structures that the learned potential PET-MAD searched, at 0 K with static nuclei. One-shot HSE06 is HSE06's energy and levels on r²SCAN+rVV10's orbitals, without self-consistency. Each member is in the lowest form that was found to keep its phase and its dopants' depth, and their sites in those needn't be alike. r²SCAN+rVV10's segregation energies, against 4 estimated from annealed surfaces (Y in ZrO2 and Al2O3, Ca in MgO and Mg in Al2O3): 143% off on average (our mark is 50%), and 3 are too large in size; 4 of 4 have the right sign. This missed our marks. Their trends across dopants, and the solution energies, are unchecked. A search with twice the effort, from another seed, found a lower form, by over 0.05 eV a cell, in 3 of 35 of the dopants' depths that keep their phase. The largest gain was 1.05 eV a cell, or 70% of their mean solution energy."], "members": [{"member": "bare", "r²SCAN+rVV10": -0.074, "r²SCAN": -0.085, "PBEsol": -0.08, "LDA": -0.071, "one-shot HSE06": -0.104}, {"member": "2 × (H2O taken up) on each face", "r²SCAN+rVV10": -0.055, "r²SCAN": -0.116, "PBEsol": -0.157, "LDA": -0.174, "one-shot HSE06": -0.217}], "agreement": {"margin": 0.03, "all methods": {"on_each_member's_sign": {"agree": 2, "disagree": 0}, "on_each_pair's_order": {"agree": 0, "disagree": 0, "too_close_to_tell": 1}}, "r²SCAN against r²SCAN+rVV10": {"on_each_member's_sign": {"agree": 2, "disagree": 0}, "on_each_pair's_order": {"agree": 0, "disagree": 0, "too_close_to_tell": 1}, "mean_difference": -0.036, "mean_absolute_difference_as_percent_of_the_mean_size": 55.8, "mean_absolute_difference_in_changes_between_members_as_percent_of_their_mean_size": null}, "PBEsol against r²SCAN+rVV10": {"on_each_member's_sign": {"agree": 2, "disagree": 0}, "on_each_pair's_order": {"agree": 0, "disagree": 0, "too_close_to_tell": 1}, "mean_difference": -0.054, "mean_absolute_difference_as_percent_of_the_mean_size": 83.7, "mean_absolute_difference_in_changes_between_members_as_percent_of_their_mean_size": null}, "LDA against r²SCAN+rVV10": {"on_each_member's_sign": {"agree": 2, "disagree": 0}, "on_each_pair's_order": {"agree": 0, "disagree": 0, "too_close_to_tell": 1}, "mean_difference": -0.058, "mean_absolute_difference_as_percent_of_the_mean_size": 94.6, "mean_absolute_difference_in_changes_between_members_as_percent_of_their_mean_size": null}, "one-shot HSE06 against r²SCAN+rVV10": {"on_each_member's_sign": {"agree": 2, "disagree": 0}, "on_each_pair's_order": {"agree": 0, "disagree": 0, "too_close_to_tell": 1}, "mean_difference": -0.096, "mean_absolute_difference_as_percent_of_the_mean_size": 148.8, "mean_absolute_difference_in_changes_between_members_as_percent_of_their_mean_size": null}}}, {"quantity": "the segregation energy from the second to the top layer, in eV for each atom of the first-named dopant", "methods_and_checks": ["Single points, in VASP unless another code is named, on r²SCAN+rVV10 structures that the learned potential PET-MAD searched, at 0 K with static nuclei. One-shot HSE06 is HSE06's energy and levels on r²SCAN+rVV10's orbitals, without self-consistency. Each member is in the lowest form that was found to keep its phase and its dopants' depth, and their sites in those needn't be alike. r²SCAN+rVV10's segregation energies, against 4 estimated from annealed surfaces (Y in ZrO2 and Al2O3, Ca in MgO and Mg in Al2O3): 143% off on average (our mark is 50%), and 3 are too large in size; 4 of 4 have the right sign. This missed our marks. Their trends across dopants, and the solution energies, are unchecked. A search with twice the effort, from another seed, found a lower form, by over 0.05 eV a cell, in 3 of 35 of the dopants' depths that keep their phase. The largest gain was 1.05 eV a cell, or 70% of their mean solution energy."], "members": [{"member": "bare", "r²SCAN+rVV10": -2.435, "r²SCAN": -2.447, "PBEsol": -2.259, "LDA": -2.318, "one-shot HSE06": -2.559}, {"member": "2 × (H2O taken up) on each face", "r²SCAN+rVV10": -1.398, "r²SCAN": -1.396, "PBEsol": -1.273, "LDA": -1.22, "one-shot HSE06": -1.43}], "agreement": {"margin": 0.03, "all methods": {"on_each_member's_sign": {"agree": 2, "disagree": 0}, "on_each_pair's_order": {"agree": 1, "disagree": 0}}, "r²SCAN against r²SCAN+rVV10": {"on_each_member's_sign": {"agree": 2, "disagree": 0}, "on_each_pair's_order": {"agree": 1, "disagree": 0}, "mean_difference": -0.005, "mean_absolute_difference_as_percent_of_the_mean_size": 0.4, "mean_absolute_difference_in_changes_between_members_as_percent_of_their_mean_size": 1.4}, "PBEsol against r²SCAN+rVV10": {"on_each_member's_sign": {"agree": 2, "disagree": 0}, "on_each_pair's_order": {"agree": 1, "disagree": 0}, "mean_difference": 0.151, "mean_absolute_difference_as_percent_of_the_mean_size": 7.9, "mean_absolute_difference_in_changes_between_members_as_percent_of_their_mean_size": 4.9}, "LDA against r²SCAN+rVV10": {"on_each_member's_sign": {"agree": 2, "disagree": 0}, "on_each_pair's_order": {"agree": 1, "disagree": 0}, "mean_difference": 0.147, "mean_absolute_difference_as_percent_of_the_mean_size": 7.7, "mean_absolute_difference_in_changes_between_members_as_percent_of_their_mean_size": 5.9}, "one-shot HSE06 against r²SCAN+rVV10": {"on_each_member's_sign": {"agree": 2, "disagree": 0}, "on_each_pair's_order": {"agree": 1, "disagree": 0}, "mean_difference": -0.078, "mean_absolute_difference_as_percent_of_the_mean_size": 4.1, "mean_absolute_difference_in_changes_between_members_as_percent_of_their_mean_size": 8.9}}}, {"quantity": "the solution energy in the middle, against the dopants' and the host's own compounds and free H2O at 0 K, in eV for each atom of the first-named dopant", "methods_and_checks": ["Single points, in VASP unless another code is named, on r²SCAN+rVV10 structures that the learned potential PET-MAD searched, at 0 K with static nuclei. One-shot HSE06 is HSE06's energy and levels on r²SCAN+rVV10's orbitals, without self-consistency. Each member is in the lowest form that was found to keep its phase and its dopants' depth, and their sites in those needn't be alike. r²SCAN+rVV10's segregation energies, against 4 estimated from annealed surfaces (Y in ZrO2 and Al2O3, Ca in MgO and Mg in Al2O3): 143% off on average (our mark is 50%), and 3 are too large in size; 4 of 4 have the right sign. This missed our marks. Their trends across dopants, and the solution energies, are unchecked. A search with twice the effort, from another seed, found a lower form, by over 0.05 eV a cell, in 3 of 35 of the dopants' depths that keep their phase. The largest gain was 1.05 eV a cell, or 70% of their mean solution energy."], "members": [{"member": "bare", "r²SCAN+rVV10": 0.709, "r²SCAN": 0.817, "PBEsol": 0.672, "LDA": 0.43, "one-shot HSE06": 0.927}, {"member": "2 × (H2O taken up) on each face", "r²SCAN+rVV10": 0.723, "r²SCAN": 0.849, "PBEsol": 0.687, "LDA": 0.421, "one-shot HSE06": 0.968}], "agreement": {"margin": 0.03, "all methods": {"on_each_member's_sign": {"agree": 2, "disagree": 0}, "on_each_pair's_order": {"agree": 0, "disagree": 0, "too_close_to_tell": 1}}, "r²SCAN against r²SCAN+rVV10": {"on_each_member's_sign": {"agree": 2, "disagree": 0}, "on_each_pair's_order": {"agree": 0, "disagree": 0, "too_close_to_tell": 1}, "mean_difference": 0.117, "mean_absolute_difference_as_percent_of_the_mean_size": 16.3, "mean_absolute_difference_in_changes_between_members_as_percent_of_their_mean_size": null}, "PBEsol against r²SCAN+rVV10": {"on_each_member's_sign": {"agree": 2, "disagree": 0}, "on_each_pair's_order": {"agree": 0, "disagree": 0, "too_close_to_tell": 1}, "mean_difference": -0.0365, "mean_absolute_difference_as_percent_of_the_mean_size": 5.1, "mean_absolute_difference_in_changes_between_members_as_percent_of_their_mean_size": null}, "LDA against r²SCAN+rVV10": {"on_each_member's_sign": {"agree": 2, "disagree": 0}, "on_each_pair's_order": {"agree": 0, "disagree": 0, "too_close_to_tell": 1}, "mean_difference": -0.29, "mean_absolute_difference_as_percent_of_the_mean_size": 40.6, "mean_absolute_difference_in_changes_between_members_as_percent_of_their_mean_size": null}, "one-shot HSE06 against r²SCAN+rVV10": {"on_each_member's_sign": {"agree": 2, "disagree": 0}, "on_each_pair's_order": {"agree": 0, "disagree": 0, "too_close_to_tell": 1}, "mean_difference": 0.232, "mean_absolute_difference_as_percent_of_the_mean_size": 32.3, "mean_absolute_difference_in_changes_between_members_as_percent_of_their_mean_size": null}}}, {"quantity": "the solution energy in the top layer, against the dopants' and the host's own compounds and free H2O at 0 K, in eV for each atom of the first-named dopant", "methods_and_checks": ["Single points, in VASP unless another code is named, on r²SCAN+rVV10 structures that the learned potential PET-MAD searched, at 0 K with static nuclei. One-shot HSE06 is HSE06's energy and levels on r²SCAN+rVV10's orbitals, without self-consistency. Each member is in the lowest form that was found to keep its phase and its dopants' depth, and their sites in those needn't be alike. r²SCAN+rVV10's segregation energies, against 4 estimated from annealed surfaces (Y in ZrO2 and Al2O3, Ca in MgO and Mg in Al2O3): 143% off on average (our mark is 50%), and 3 are too large in size; 4 of 4 have the right sign. This missed our marks. Their trends across dopants, and the solution energies, are unchecked. A search with twice the effort, from another seed, found a lower form, by over 0.05 eV a cell, in 3 of 35 of the dopants' depths that keep their phase. The largest gain was 1.05 eV a cell, or 70% of their mean solution energy."], "members": [{"member": "bare", "r²SCAN+rVV10": -1.8, "r²SCAN": -1.715, "PBEsol": -1.667, "LDA": -1.959, "one-shot HSE06": -1.736}, {"member": "2 × (H2O taken up) on each face", "r²SCAN+rVV10": -0.73, "r²SCAN": -0.663, "PBEsol": -0.744, "LDA": -0.973, "one-shot HSE06": -0.679}], "agreement": {"margin": 0.03, "all methods": {"on_each_member's_sign": {"agree": 2, "disagree": 0}, "on_each_pair's_order": {"agree": 1, "disagree": 0}}, "r²SCAN against r²SCAN+rVV10": {"on_each_member's_sign": {"agree": 2, "disagree": 0}, "on_each_pair's_order": {"agree": 1, "disagree": 0}, "mean_difference": 0.076, "mean_absolute_difference_as_percent_of_the_mean_size": 6.0, "mean_absolute_difference_in_changes_between_members_as_percent_of_their_mean_size": 1.7}, "PBEsol against r²SCAN+rVV10": {"on_each_member's_sign": {"agree": 2, "disagree": 0}, "on_each_pair's_order": {"agree": 1, "disagree": 0}, "mean_difference": 0.0595, "mean_absolute_difference_as_percent_of_the_mean_size": 5.8, "mean_absolute_difference_in_changes_between_members_as_percent_of_their_mean_size": 13.7}, "LDA against r²SCAN+rVV10": {"on_each_member's_sign": {"agree": 2, "disagree": 0}, "on_each_pair's_order": {"agree": 1, "disagree": 0}, "mean_difference": -0.201, "mean_absolute_difference_as_percent_of_the_mean_size": 15.9, "mean_absolute_difference_in_changes_between_members_as_percent_of_their_mean_size": 7.9}, "one-shot HSE06 against r²SCAN+rVV10": {"on_each_member's_sign": {"agree": 2, "disagree": 0}, "on_each_pair's_order": {"agree": 1, "disagree": 0}, "mean_difference": 0.0575, "mean_absolute_difference_as_percent_of_the_mean_size": 4.5, "mean_absolute_difference_in_changes_between_members_as_percent_of_their_mean_size": 1.2}}}, {"quantity": "the change in the top's vacuum level over the bottom's, with the dopants in the top layer, in eV", "methods_and_checks": [{"for": ["bare"], "about": "Single points, in VASP unless another code is named, on r²SCAN+rVV10 structures that the learned potential PET-MAD searched, at 0 K with static nuclei. One-shot HSE06 is HSE06's energy and levels on r²SCAN+rVV10's orbitals, without self-consistency. Each member is in the lowest form that was found to keep its phase and its dopants' depth, and their sites in those needn't be alike. It hasn't been checked against measurements. A search with twice the effort, from another seed, found a lower form, by over 0.05 eV a cell, in 3 of 35 of the dopants' depths that keep their phase. The largest gain was 1.05 eV a cell, or 70% of their mean solution energy. A doped film often has several nearly tied forms, and which is lowest can change the vacuum's step by 1 eV, or as much as its whole size."}, {"for": ["2 × (H2O taken up) on each face"], "about": "Single points, in VASP unless another code is named, on r²SCAN+rVV10 structures that the learned potential PET-MAD searched, at 0 K with static nuclei. One-shot HSE06 is HSE06's energy and levels on r²SCAN+rVV10's orbitals, without self-consistency. Each member is in the lowest form that was found to keep its phase and its dopants' depth, and their sites in those needn't be alike. It hasn't been checked against measurements. A search with twice the effort, from another seed, found a lower form, by over 0.05 eV a cell, in 3 of 35 of the dopants' depths that keep their phase. The largest gain was 1.05 eV a cell, or 70% of their mean solution energy. With hydrogen on the faces, the levels depend on which of several nearly tied arrangements is lowest. In 33 of our first 94 watered films with several forms, those within 0.1 eV of each other differed by over 0.5 eV in the vacuum's step, and by up to 1.9 eV, or 30% of an ionisation energy. A doped film often has several nearly tied forms, and which is lowest can change the vacuum's step by 1 eV, or as much as its whole size."}], "members": [{"member": "bare", "r²SCAN+rVV10": -1.18, "r²SCAN": -1.18, "PBEsol": -1.15, "LDA": -1.17}, {"member": "2 × (H2O taken up) on each face", "r²SCAN+rVV10": -0.68, "r²SCAN": -0.68, "PBEsol": -0.63, "LDA": -0.61}], "agreement": {"margin": 0.05, "all methods": {"on_each_member's_sign": {"agree": 2, "disagree": 0}, "on_each_pair's_order": {"agree": 1, "disagree": 0}}, "r²SCAN against r²SCAN+rVV10": {"on_each_member's_sign": {"agree": 2, "disagree": 0}, "on_each_pair's_order": {"agree": 1, "disagree": 0}, "mean_difference": 0.0, "mean_absolute_difference_as_percent_of_the_mean_size": 0.0, "mean_absolute_difference_in_changes_between_members_as_percent_of_their_mean_size": 0.0}, "PBEsol against r²SCAN+rVV10": {"on_each_member's_sign": {"agree": 2, "disagree": 0}, "on_each_pair's_order": {"agree": 1, "disagree": 0}, "mean_difference": 0.04, "mean_absolute_difference_as_percent_of_the_mean_size": 4.3, "mean_absolute_difference_in_changes_between_members_as_percent_of_their_mean_size": 4.0}, "LDA against r²SCAN+rVV10": {"on_each_member's_sign": {"agree": 2, "disagree": 0}, "on_each_pair's_order": {"agree": 1, "disagree": 0}, "mean_difference": 0.04, "mean_absolute_difference_as_percent_of_the_mean_size": 4.3, "mean_absolute_difference_in_changes_between_members_as_percent_of_their_mean_size": 12.0}}}]}